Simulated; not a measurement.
{"formula": "TiNiRhPt", "space_group": "Pmmm", "property": "Bader charges", "method": {"name": "r²SCAN, with Bader's analysis of the density", "program": "our DFT code", "known_error": "In our tests on over 100 crystals, our DFT code's and VASP's mean charges of an element differed by 0.01 e in the median, and by about 0.3 e at most, in perchlorates, where our DFT code's match a calculation with all the electrons."}, "notes": ["A Bader charge is not an oxidation state: in a salt it's usually smaller, and in an alloy it also counts how the atoms share the space.", "Our own script averages the atoms' charges, and gives any maximum of the density on a bond between two like atoms of a non-metal or metalloid to those atoms.", "Electrons between the atoms, as in an electride, count as an atom's unless the density has a maximum there.", "The values leave out spin–orbit coupling.", "The remaining notes are on the crystal's structure and ground state.", "r²SCAN can give a metal moments that are too large, or that the real one lacks, and can choose the wrong order."], "structure": {"cell": {"a": 3.651, "b": 3.786, "c": 3.917}, "sites": [["Ti", "1a", 0, 0, 0], ["Ni", "1g", 0, 0.5, 0.5], ["Rh", "1f", 0.5, 0.5, 0], ["Pt", "1d", 0.5, 0, 0.5]], "relaxed_in": "r²SCAN", "starting_structure": "a calculated one from the Alexandria database"}, "values": {"mean_charges_e": {"Ti": 1.59, "Ni": -0.02, "Rh": -0.56, "Pt": -1.01}, "mean_basin_volumes_Å3": {"Ti": 8.8, "Ni": 11.3, "Rh": 15.8, "Pt": 18.2}}, "ground_state": {"method": "r²SCAN", "program": "our DFT code", "energy_above_hull_meV_per_atom": 0, "magnetic_order": "ferromagnetic"}, "run_times": {"this_property": ["Our DFT code, r²SCAN single point with Bader charges (4 atoms, 4,004 k-points, spin-polarised): 42 s on 16 vCPUs (AMD EPYC)."]}}